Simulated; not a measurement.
{"formula": "PNF2", "space_group": "Cmc2_1", "property": "relaxed structure and formation energy", "method": {"name": "r²SCAN+rVV10", "program": "dft", "known_error": "On crystals of molecules or chains in our tests, it missed measured formation enthalpies by 0.07 eV per atom and volumes by 3% on average; but in 131 F-rich crystals, r²SCAN+rVV10, mostly without a U, made every volume smaller than the measured one, by 6% on average. Its competing phases and elements may have used any of our builds. Put on one zero, their energies agreed within 0.13 meV per atom in nine of ten, but about one magnetic run in fifty ended in another state."}, "notes": ["A learned potential took the relaxation's first steps, and DFT finished it. No distortion of lower symmetry was looked for, except any that an order of spins or orbitals brings, so the crystal may be unstable against one.", "The hull is built from a list of measured and predicted phases of these elements, in the same method. Most of those were relaxed by a learned potential and then loosely by DFT, which in a few left the potential's cell as it was.", "The formation energy is relative to black P (measured enthalpies usually start from red P or else from white P, which lies higher), N₂ molecules and F₂ molecules.", "The gap of a halide in r²SCAN+rVV10 is typically 25 to 35% too narrow, by our tests."], "structure": {"cell": {"a": 8.373, "b": 5.143, "c": 4.907}, "sites": [["P", "4a", 0, 0.144, 0], ["N", "4a", 0, 0.0999, 0.3135], ["F", "8b", 0.1399, 0.3279, 0.9304]], "relaxed_in": "r²SCAN+rVV10", "before_relaxation": {"source": "a calculated one from the Materials Project", "space_group": "Cmc2_1", "cell": {"a": 8.517, "b": 5.255, "c": 4.934}, "sites": [["P", "4a", 0, 0.1405, 0], ["N", "4a", 0, 0.093, 0.3096], ["F", "8b", 0.1377, 0.3221, 0.9338]]}}, "values": {"formation_energy_eV_per_atom": -1.964, "energy_above_hull_meV_per_atom": 0, "cohesive_energy_eV_per_atom": 4.49, "band_gap_eV": 6.54, "gap_is_direct": true, "least_direct_gap_eV": 6.54, "density_g_per_cm3": 2.61, "volume_Å3_per_atom": 13.21, "magnetic_order": "none", "dimensions_of_bonding": 1, "is_polar": true, "nearest_neighbours_Å": {"P–F": 1.54, "P–N": 1.55}, "neighbours": {"P": "2 F at 1.54 Å and 2 N at 1.55 Å", "N": "2 P at 1.55 Å (135° apart)", "F": "1 P at 1.54 Å"}, "lowest_mixture_of_other_formulas": [{"formula": "PF5", "space_group": "P6_3/mmc", "share_of_atoms": 0.6, "formation_energy_eV_per_atom": -2.827, "structure_is_from": "the Materials Project"}, {"formula": "P3N5", "space_group": "C2/c", "share_of_atoms": 0.4, "formation_energy_eV_per_atom": -0.464, "structure_is_from": "the Materials Project"}], "energy_above_that_mixture_meV_per_atom": -82}, "measured": ["Measured on P4N4F8 (cyclic tetramer, P21/c): density 2.239 g/cm³.", "Measured on P4N4F8 (monoclinic, P21/c): density 2.239 g/cm³ (293 K).", "Measured: volume 14.20 Å³/atom (diffraction)."], "notes_on_the_results": {"notes": ["Through its 2 N and 2 F, P shares corners with 2 P (P–N–P 135°).", "The strongest bonds, judged by their lengths, form chains, and the shortest contact between those is F–F at 3.03 Å.", "Another structure of this formula, a measured one (COD 5910159) in space group P2_1/c, made of separate P₄N₄F₈ molecules, lies 3 meV per atom above the crystal, which counts as a tie, and has nearly the same volume.", "No moments survive from a start with parallel spins.", "The band gap is direct, at Γ."]}, "run_times": {"relaxation_and_ground_state": ["r²SCAN+rVV10 single point (8 atoms, 96 k-points, spin-polarised): 5 s on 4 vCPUs (AMD EPYC).", "r²SCAN+rVV10 relaxation (8 atoms, 96 k-points, 11 steps): 9 s on 4 vCPUs (AMD EPYC).", "r²SCAN+rVV10 relaxation (8 atoms, 392 k-points, 2 steps): 4 s on 16 vCPUs (AMD EPYC).", "r²SCAN+rVV10 single point with band energies, 2 runs (8 atoms, 96 k-points): 5 s (bands at 12 k-points) and 9 s (bands at 113 k-points) on 4 vCPUs (AMD EPYC).", "Together these used 2.9 vCPU-minutes."]}}